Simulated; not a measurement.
{"formula": "Fe2AsP3", "space_group": "Pm", "property": "effective masses", "method": {"name": "r²SCAN without spin–orbit coupling or phonons, as the bare bands' conductivity masses, averaged over each edge's carriers at 300 K", "program": "The DFT code and BoltzTraP2 26.3.1", "known_error": "We have no test on the edges of a gap that may lie between d levels, whose masses depend strongly on the functional."}, "notes": ["A carrier's mass is the harmonic mean over directions.", "The distance to the next band is the least at one k-point, among the states within 0.1 eV of the edge.", "Coordinates of k are in the reciprocal axes of the conventional cell.", "The remaining notes are on the crystal's structure and ground state.", "r²SCAN puts the magnetic metals Cr, Fe and Co too low in energy beside many of their compounds, so one that has been made can seem unstable, most of all where that element is among its competing phases."], "caution": "Some of these results are doubtful; see the notes after them.", "structure": {"cell": {"a": 5.01, "b": 2.759, "c": 5.72, "beta": 90.67}, "sites": [["Fe", "1a", 0, 0, 0], ["Fe", "1b", 0.4839, 0.5, 0.5139], ["As", "1a", 0.8254, 0, 0.3768], ["P", "1a", 0.1757, 0, 0.6466], ["P", "1b", 0.3236, 0.5, 0.1382], ["P", "1b", 0.6671, 0.5, 0.8777]], "relaxed_in": "r²SCAN", "starting_structure": "a calculated one from the Open Quantum Materials Database"}, "values": {"electron_mass_mₑ": 1.3, "electron_masses_by_direction_mₑ": {"at 5° from the normal to the bc plane": 0.9, "along b": 1.1, "at 5° from c": 2.7}, "electron_density_of_states_mass_mₑ": 2.2, "effective_density_of_conduction_states_at_300_K_per_cm3": 8.3e+19, "conduction_bottom_at": "near k = (0, 0.26, 0)", "distance_to_the_next_conduction_band_eV": 0.32, "hole_mass_mₑ": 1.7, "hole_masses_by_direction_mₑ": {"at 23° from a": 1.3, "at 18° from [101]": 1.8, "along b": 2.2}, "hole_density_of_states_mass_mₑ": 2.8, "effective_density_of_valence_states_at_300_K_per_cm3": 1.2e+20, "valence_top_at": "near k = (0, 0.21, 0.5)", "distance_to_the_next_valence_band_eV": 0.14}, "ground_state": {"method": "r²SCAN", "program": "dft", "energy_above_hull_meV_per_atom": 29, "magnetic_order": "none"}, "notes_on_the_results": {"notes": ["HSE06 puts the valence top at zone-boundary point k = (0.5, 0.5, −0.5), so the holes' masses may differ from these.", "The gap of these bands, 0.52 eV, is well under HSE06's with spin–orbit coupling, 1.30, but HSE06 can overstate the gaps of such compounds, so either may be the nearer.", "The remaining notes are on the crystal's structure and ground state.", "At its size, the gap in r²SCAN is typically 20 to 40% too narrow, by our tests, and can be under half the real one."]}, "run_times": {"this_property": ["r²SCAN single point with band energies, 6 runs (6 atoms, 270 k-points): from 8 s (bands at 2 k-points) to 24 s (bands at 320 k-points) on 4 vCPUs (AMD EPYC), summing to 1.9 min.", "BoltzTraP2, band interpolation and Boltzmann transport (6 atoms, 5 bands, 685 irreducible k-points): 13 s on 4 vCPUs (Intel Xeon).", "Together these used 8.3 vCPU-minutes."]}}